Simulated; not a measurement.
{"formula": "PbCd4O5", "space_group": "I4/m", "property": "spin–orbit splittings at the band edges", "method": {"name": "r²SCAN with spin–orbit coupling", "program": "dft", "known_error": "In our tests on 11 semiconductors with no atom heavier than tellurium, r²SCAN's split-off energies were typically 5% under the measured ones (in Carrier and Wei, arXiv:cond-mat/0403409), while its gaps are usually too narrow, and its spin splittings have had only one test against measurement (Sakano et al., arXiv:1205.3005)."}, "notes": ["The bands, and so the gap, were made self-consistent with spin–orbit coupling, with no atom moved.", "The crystal has an inversion, which with time reversal keeps every level twofold, so no band's spins are split.", "Coordinates of k are in the reciprocal axes of the conventional cell.", "The remaining notes are on the crystal's structure and ground state.", "The gap of an oxide of Zn, Cd, In or tetravalent Sn in r²SCAN is often half the real one."], "values": {"r²SCAN_gap_without_the_coupling_eV": 0.92, "r²SCAN_gap_with_the_coupling_eV": 0.9, "valence_top_at": "zone-boundary point k = (0.5, 0.5, 0.5)", "conduction_bottom_at": "near k = (0.2, 0.24, 0)", "valence_spin_splitting_meV": 0, "valence_spin_splitting_coefficient_α_eV_Å": 0, "conduction_spin_splitting_meV": 0, "conduction_spin_splitting_coefficient_α_eV_Å": 0}, "structure": {"cell": {"a": 7.555, "c": 4.882}, "sites": [["Pb", "2a", 0, 0, 0], ["Cd", "8h", 0.1976, 0.3969, 0], ["O", "2b", 0, 0, 0.5], ["O", "8h", 0.1128, 0.6842, 0]], "relaxed_in": "r²SCAN", "starting_structure": "a calculated one from the Alexandria database"}, "ground_state": {"method": "r²SCAN", "program": "dft", "energy_above_hull_meV_per_atom": 76, "magnetic_order": "none"}, "notes_on_the_results": {"notes": ["Without the coupling, neither edge is a threefold level that lies clear of the other bands, so no split-off energy is given."]}, "run_times": {"this_property": ["r²SCAN+SOC single point with band energies (10 atoms, 108 k-points, with a search for the band edges over many further k-points): 10 s on 16 vCPUs (Intel Xeon)."]}}